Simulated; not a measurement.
{"formula": "TmCoGa5", "space_group": "P4/mmm", "property": "Bader charges", "method": {"name": "r²SCAN, with Bader's analysis of the density", "program": "our DFT code", "known_error": "In our tests on ten compounds of lanthanides with 4f in the core, our DFT code's charge on the lanthanide was 0.03 to 0.08 e higher than VASP's, and no other element's differed by more."}, "notes": ["Sites are numbered by element in the order of the structure's list, and are given only where an element's atoms differ by 0.05 e or more.", "A Bader charge is not an oxidation state: in a salt it's usually smaller, and in an alloy it also counts how the atoms share the space.", "Our own script averages the atoms' charges, and gives any maximum of the density on a bond between two like atoms of a non-metal or metalloid to those atoms.", "Electrons between the atoms, as in an electride, count as an atom's unless the density has a maximum there.", "The remaining notes are on the crystal's structure and ground state.", "Tm is calculated as trivalent, with its 4f electrons held in the core, so their moment and levels are left out. Its PAW file is pslibrary's, regenerated with an added f projector that was set by agreement with VASP."], "structure": {"cell": {"a": 4.158, "c": 6.7}, "sites": [["Tm", "1a", 0, 0, 0], ["Co", "1b", 0, 0, 0.5], ["Ga", "1c", 0.5, 0.5, 0], ["Ga", "4i", 0, 0.5, 0.3096]], "relaxed_in": "r²SCAN", "starting_structure": "a calculated one from the Materials Project"}, "values": {"mean_charges_e": {"Tm": 1.41, "Co": -0.57, "Ga": -0.17}, "charges_of_unlike_sites_e": {"Ga1": -0.54, "Ga2": -0.08}, "mean_basin_volumes_Å3": {"Tm": 14.7, "Co": 13.8, "Ga": 17.5}}, "ground_state": {"method": "r²SCAN", "program": "our DFT code", "energy_above_hull_meV_per_atom": 0, "magnetic_order_without_4f_moments": "none"}, "run_times": {"this_property": ["Our DFT code, r²SCAN single point with Bader charges (7 atoms, 720 k-points): 31 s on 4 vCPUs (AMD EPYC)."]}}